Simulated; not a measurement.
{"formula": "NaAgMnI4", "space_group": "I-4", "property": "band gap", "method": {"name": "HSE06, without phonons or spin–orbit coupling, but for the values that name the coupling", "program": "dft", "known_error": "We have no test on such magnets, and in our tests on 44 magnetic insulators of 3d metals HSE06 missed the measured gap by 0.7 eV on average."}, "notes": ["Excitations within a partly filled d shell can absorb light far below this gap.", "That is with the moments along c, and is only an estimate, since a magnet's band edges may be other states in the two methods.", "The remaining notes are on the crystal's structure and ground state.", "r²SCAN+U+rVV10 can choose the wrong magnetic order, or give one to a crystal that really has none."], "caution": "The crystal's structure or ground state is in some doubt; see the notes after the results.", "values": {"band_gap_eV": 3.71, "gap_type": "direct", "valence_top_at": "Γ", "conduction_bottom_at": "Γ", "least_direct_gap_eV": 3.71, "band_gap_with_spin_orbit_eV": 3.48, "sizes_of_the_largest_moments_within_atomic_spheres_μB": {"Mn": 4.53}}, "structure": {"cell": {"a": 6.698, "c": 11.973}, "sites": [["Na", "2a", 0, 0, 0], ["Ag", "2c", 0, 0.5, 0.25], ["Mn", "2b", 0, 0, 0.5], ["I", "8g", 0.2169, 0.2425, 0.6358]], "relaxed_in": "r²SCAN+U+rVV10 (U = 1.7 eV on Mn)", "starting_structure": "a calculated one, made by putting other elements into a structure from the Materials Project or the Crystallography Open Database and relaxing it with the learned potential PET-OMat"}, "ground_state": {"method": "r²SCAN+U+rVV10", "program": "dft", "energy_above_hull_meV_per_atom": 67, "band_gap_eV": 3.05, "band_gap_with_spin_orbit_eV": 2.82, "magnetic_order": "ferromagnetic", "kind_of_order_is_decided_in_this_method": false}, "notes_on_the_results": {"notes": ["Both edges belong to the majority spin.", "The gap with spin–orbit coupling is HSE06's, less the 0.23 eV that the coupling takes from the gap in r²SCAN+U+rVV10 on this structure.", "The remaining notes are on the crystal's structure and ground state.", "The magnetic order is undecided, since the lowest states are too close to rank with confidence.", "The gap depends on the order: in r²SCAN+U+rVV10 and on the same k-points, another state, with opposed spins and no net moment, has a gap that is 0.29 eV wider."]}, "run_times": {"this_property": ["HSE06 single point with band energies (7 atoms, 3×3×3 k-mesh, bands at 4 k-points, spin-polarised): 62 s on 16 vCPUs (Intel Xeon)."]}}